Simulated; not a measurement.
{"formula": "Cs2LaGaCl6", "space_group": "Fm-3m", "property": "relaxed structure and formation energy", "method": {"name": "r²SCAN+rVV10", "program": "dft"}, "notes": ["A learned potential took the relaxation's first steps, and DFT finished it. No distortion of lower symmetry was looked for, except any that an order of spins or orbitals brings, so the crystal may be unstable against one.", "The hull is built from a list of measured and predicted phases of these elements, in the same method. Most of those were relaxed by a learned potential and then loosely by DFT, which in a few left the potential's cell as it was.", "The formation energy is relative to bcc Cs, double hcp La, α-Ga and Cl₂ molecules.", "Our list of phases has no other structure of this formula, so none was compared.", "The gap of a halide in r²SCAN+rVV10 is typically 25 to 35% too narrow, by our tests."], "values": {"formation_energy_eV_per_atom": -2.21, "energy_above_hull_meV_per_atom": 117, "cohesive_energy_eV_per_atom": 3.88, "band_gap_eV": 3.39, "gap_is_direct": false, "least_direct_gap_eV": 3.4, "density_g_per_cm3": 3.24, "volume_Å3_per_atom": 35.18, "magnetic_order": "none", "dimensions_of_bonding": 3, "is_polar": false, "nearest_neighbours_Å": {"La–Cl": 2.76, "Ga–Cl": 2.85, "Cs–Cl": 3.96}, "neighbours": {"Cs": "12 Cl at 3.96 Å [CsCl₁₂ cuboctahedron]", "La": "6 Cl at 2.76 Å [LaCl₆ octahedron]", "Ga": "6 Cl at 2.85 Å [GaCl₆ octahedron]", "Cl": "1 La at 2.76 Å, 1 Ga at 2.85 Å and 4 Cs at 3.96 Å"}, "lowest_mixture_of_other_formulas": [{"formula": "Cs2LaCl5", "space_group": "Pnma", "share_of_atoms": 0.6, "formation_energy_eV_per_atom": -2.646, "structure_is_from": "the Materials Project"}, {"formula": "CsGaCl3", "space_group": "P-1", "share_of_atoms": 0.25, "formation_energy_eV_per_atom": -1.808, "structure_is_by_analogy": true}, {"formula": "LaCl3", "space_group": "P6_3/m", "share_of_atoms": 0.1, "formation_energy_eV_per_atom": -2.871, "structure_is_from": "the Materials Project"}, {"formula": "Ga", "share_of_atoms": 0.05}], "energy_above_that_mixture_meV_per_atom": 117}, "structure": {"cell": {"a": 11.206}, "sites": [["Cs", "8c", 0.25, 0.25, 0.25], ["La", "4a", 0, 0, 0], ["Ga", "4b", 0.5, 0.5, 0.5], ["Cl", "24e", 0.2459, 0, 0]], "relaxed_in": "r²SCAN+rVV10", "before_relaxation": {"source": "a calculated one from the Alexandria database", "space_group": "Fm-3m", "cell": {"a": 11.438}, "sites": [["Cs", "8c", 0.25, 0.25, 0.25], ["La", "4a", 0, 0, 0], ["Ga", "4b", 0.5, 0.5, 0.5], ["Cl", "24e", 0.2427, 0, 0]]}}, "notes_on_the_results": {"notes": ["Through its 6 Cl, La shares corners with 6 Ga. Through its 6 Cl, Ga shares corners with 6 La. That count leaves out Cs.", "No moments survive from a start with parallel spins.", "The band gap is indirect, from L to Γ. The least direct gap lies at L."], "on_the_method": {"known_error": "On compounds with a large volume per atom in our tests, it missed measured formation enthalpies by 0.06 eV per atom and volumes by 1.7% on average. Its competing phases and elements may have used any of our builds. Put on one zero, their energies agreed within 0.13 meV per atom in nine of ten, but about one magnetic run in fifty ended in another state."}}, "run_times": {"relaxation_and_ground_state": ["The learned potential PET-MAD, first guess at the structure, which DFT may not use (10 atoms): 9 s on 4 vCPUs (AMD EPYC).", "r²SCAN+rVV10 single point (10 atoms, 3×3×3 k-mesh, spin-polarised): 13 s on 4 vCPUs (Intel Xeon).", "r²SCAN+rVV10 relaxation (10 atoms, 3×3×3 k-mesh, 4 steps): 15 s on 4 vCPUs (Intel Xeon).", "r²SCAN+rVV10 relaxation (10 atoms, 5×5×5 k-mesh, 2 steps): 4 s on 16 vCPUs (Intel Xeon).", "r²SCAN+rVV10 single point with band energies, 2 runs (10 atoms, 3×3×3 k-mesh): 9 s (bands at 5 k-points) and 14 s (bands at 21 k-points) on 4 vCPUs (Intel Xeon).", "Together these used 5.1 vCPU-minutes."]}}